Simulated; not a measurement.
{"material": "amorphous SiO₂/largely crystalline HfO₂ with an oxide layer of B, at 10.9×10¹⁴ cations/cm²", "family": "thinner and thicker dipole layers between amorphous silica and largely crystalline hafnia", "design": {"dopant": "B", "codopant": null, "share": 50, "cations": 12}, "added_cations_1e14_per_cm2": {"B": 10.88}, "method": "Learned potentials made this structure. NEP89 quenched the two films, and PET-MAD relaxed them, and then, with every mass set to 25 u, melted the middle of the stack at 5000 K, held it at 3200 K for 4.5 ps, cooled it to 1400 K in 9 ps and then to 100 K, and relaxed it. r²SCAN at 500 eV (PAW, Γ point, dipole correction) then relaxed it for up to 12 steps, towards 0.12 eV/Å. Atoms tagged 0 stayed where the potentials put them, and those tagged 2 moved as one body. The undoped stacks' and crystalline oxides' values were calculated beforehand in the DFT code, with the same PAW files. A threshold shift is the vacuum step of a blank, which is the same stack with a layer of HfO₂, less this stack's. The blank's layer has as many cations as this one. What HSE06 adds to the blank is taken from a blank with eight. No cell was tested for whether bonds still join the silica to the hafnia.", "check_against_measurements": "At this dose the method failed its check. With La, Al and Y, mean shifts from the blank were 0.37 V off, where predicting no shift gives 0.29, though the three came out in the measured order. From the stack with no layer, which wasn't the check's zero, they were 0.20 V off. The measured values were interpolated or scaled from other doses, and the other elements and quantities are unchecked at this one. No measured shift was compared for B.", "limits": "There is no silicon channel, gate metal or fixed charge, and the layer was put at the interface by hand. The potentials have no explicit long-range electrostatics. PET-MAD's energies favour large dipoles more than r²SCAN's do, so it probably exaggerates differences between layers. The slab's free faces can set its gap. The melt's height is fixed by an assumed volume for each oxide, which the added thickness mostly repeats.", "note": "This is one small glass. Its step scatters from glass to glass by 0.6 to 1.2 V, depending on the layer, so only the mean of many is a prediction. A state's shares are as the DFT code divides it among the atoms, and another division would give other shares.", "zero_of_the_shifts": "The blank only adds HfO₂ to HfO₂, which should shift nothing, yet its vacuum step lies 0.41 ± 0.05 V from that of the stack with no layer, for an unknown cause. So the zero of these shifts is unsure by about that much, and those from the blank were mostly more negative than the measured ones. This layer's mean shift is negative from the blank and positive from the stack with no layer, so the calculation doesn't show which way it moves a threshold.", "threshold_shift_of_all_cells_V": {"mean": -0.184, "standard_error": 0.105, "cells": 127, "mean_from_the_stack_with_no_layer": 0.22}, "r2SCAN": {"vacuum_step_hafnia_less_silica_eV": -1.079, "slab_gap_eV": 4.06, "highest_filled_state_shares": {"O": 0.94, "Si": 0.0, "Hf": 0.06, "B": 0.0}, "lowest_empty_state_shares": {"O": 0.38, "Si": 0.0, "Hf": 0.62, "B": 0.0}, "threshold_shift_V": -0.006, "largest_force_left_eV_per_angstrom": 0.103, "dopants": {"B": {"effective_coordination_number": 2.97, "oxygen_bond_angstrom": 1.367, "share_of_its_oxygens_on_Si": 0.08, "share_of_its_oxygens_on_Hf": 0.52}}, "Si_O_Si_bridges": 47, "oxygens_on_one_Si": 2, "O_O_bonds": 0}, "structure_from_the_learned_potentials": {"cell_angstrom": [10.5, 10.5, 30.0], "elements": "O O O Si O O Si O O Si Si Si O O Si Si O Si O Si O Si Si Si O O Si O Si O O O Si Si O O Si O O Si O O Si O O O O O O O O O O Si O Si Si O O Si O O O O O O O O Si O O O O O O O Hf Hf Hf Hf Hf Hf O Hf O Hf O O O O Hf O Hf O O O Hf O O Hf O O O O O O Hf Hf O O O O Hf Hf O O O O O O O O O O Hf O O O O O Hf Hf Hf Hf O Hf O Hf O O O O O Hf O O O B O B B O O B O O O B O O O O O B O B B O O B B B O B", "tags": "100100001000001110111101111100100010100001000010111100110001100001110101211222212111111212221122221122111111212121212111212221212211222212121221111111111111111111111111111111", "positions_angstrom": [[1.418, 10.231, 12.775], [1.394, 6.51, 7.594], [8.62, 4.161, 5.337], [0.485, 6.474, 11.125], [8.257, 10.079, 8.876], [5.277, 7.773, 5.808], [3.845, 8.242, 6.376], [9.301, 0.424, 6.775], [5.055, 8.355, 10.317], [4.896, 7.31, 9.087], [1.675, 0.043, 8.962], [8.517, 4.153, 8.465], [9.757, 8.275, 7.508], [2.667, 0.768, 7.925], [8.449, 9.967, 10.501], [7.056, 2.235, 11.201], [5.709, 2.292, 12.119], [6.628, 7.547, 6.662], [4.302, 5.944, 9.763], [2.731, 0.189, 11.97], [4.046, 2.247, 10.076], [7.419, 7.605, 12.41], [4.367, 3.67, 6.379], [4.639, 8.279, 11.898], [7.928, 8.568, 11.188], [8.271, 4.991, 9.783], [8.415, 4.938, 11.378], [0.618, 7.785, 12.085], [2.022, 5.938, 6.212], [6.277, 7.185, 8.229], [5.953, 8.127, 12.81], [3.202, 4.806, 6.245], [3.911, 0.792, 6.915], [8.727, 9.536, 7.426], [6.554, 2.561, 9.68], [3.847, 7.892, 7.98], [0.186, 9.345, 12.243], [3.892, 2.138, 5.957], [4.679, 3.568, 7.969], [0.535, 7.675, 8.315], [0.061, 2.708, 6.506], [9.92, 5.416, 11.754], [7.195, 4.681, 6.007], [7.486, 8.92, 6.595], [1.434, 8.998, 8.558], [0.747, 5.16, 5.495], [8.28, 7.63, 13.798], [3.81, 9.864, 6.134], [10.49, 7.041, 9.698], [7.737, 0.761, 11.199], [4.171, 8.684, 17.548], [3.148, 1.696, 12.404], [7.202, 4.192, 7.545], [10.064, 4.243, 6.156], [7.381, 6.041, 11.971], [3.472, 5.67, 11.151], [5.148, 2.332, 8.897], [7.341, 6.294, 5.946], [0.371, 0.977, 8.761], [4.196, 2.662, 11.636], [2.341, 0.073, 10.415], [2.702, 7.331, 5.622], [9.688, 4.899, 7.608], [8.979, 2.593, 8.581], [5.714, 4.137, 5.529], [1.872, 5.671, 10.932], [3.9, 4.248, 11.805], [8.057, 3.396, 11.766], [9.943, 1.676, 7.63], [3.762, 6.933, 12.13], [5.21, 1.019, 7.911], [3.92, 9.651, 12.312], [9.954, 0.905, 24.663], [3.462, 7.463, 15.618], [1.197, 2.774, 15.796], [1.205, 3.298, 22.647], [2.957, 4.715, 23.129], [1.204, 2.052, 24.235], [8.21, 7.297, 24.238], [6.287, 4.548, 18.399], [6.457, 4.716, 23.128], [8.116, 2.21, 20.593], [3.524, 1.091, 16.648], [8.31, 5.913, 20.477], [4.813, 3.851, 16.939], [3.297, 9.301, 19.335], [5.413, 2.908, 19.353], [8.216, 8.546, 22.656], [10.044, 9.947, 10.871], [1.206, 5.826, 22.848], [9.957, 9.961, 23.141], [1.208, 8.547, 22.655], [1.158, 1.186, 20.61], [7.746, 2.884, 14.939], [9.96, 8.594, 24.618], [2.956, 8.595, 24.611], [8.206, 2.05, 24.233], [2.954, 3.348, 24.604], [4.385, 0.572, 19.141], [5.126, 1.678, 17.641], [9.955, 3.346, 24.609], [4.705, 0.577, 22.844], [9.991, 4.982, 21.093], [2.96, 5.334, 16.512], [7.333, 6.525, 18.762], [1.165, 4.872, 18.953], [4.537, 6.508, 20.656], [1.626, 1.35, 17.094], [4.708, 5.83, 22.84], [0.124, 0.167, 16.466], [6.454, 3.347, 24.599], [2.981, 5.25, 21.085], [2.954, 9.964, 23.137], [6.317, 8.213, 18.187], [2.961, 6.153, 24.657], [6.512, 1.154, 21.169], [8.208, 0.573, 22.849], [7.913, 4.053, 19.651], [9.917, 7.276, 20.107], [2.723, 2.392, 20.729], [2.956, 0.907, 24.66], [6.378, 5.613, 21.105], [1.204, 0.575, 22.85], [4.703, 3.303, 22.645], [6.455, 9.964, 23.137], [3.013, 10.327, 21.079], [6.458, 6.153, 24.656], [5.77, 7.51, 16.404], [8.212, 3.298, 22.647], [8.208, 5.826, 22.845], [10.19, 9.009, 19.161], [4.529, 1.656, 20.844], [4.704, 2.053, 24.229], [4.709, 7.299, 24.235], [9.956, 6.151, 24.661], [9.957, 4.713, 23.133], [9.166, 8.971, 15.594], [1.208, 7.298, 24.239], [8.353, 1.052, 18.931], [6.459, 8.595, 24.609], [4.783, 5.757, 18.877], [4.707, 8.552, 22.653], [6.453, 0.906, 24.657], [1.186, 6.05, 20.526], [9.95, 2.32, 14.304], [0.901, 2.434, 18.728], [9.573, 9.54, 13.386], [2.546, 6.511, 15.967], [1.21, 6.703, 15.78], [7.504, 3.374, 16.174], [3.537, 4.292, 17.124], [0.586, 7.904, 17.726], [8.228, 9.212, 18.528], [0.3, 7.002, 16.768], [1.498, 10.342, 18.842], [10.336, 9.959, 20.88], [6.917, 2.715, 17.183], [8.744, 1.939, 14.813], [9.564, 6.347, 16.774], [7.904, 4.677, 16.558], [6.482, 10.461, 17.75], [9.961, 2.024, 21.064], [8.556, 0.709, 15.357], [9.522, 10.309, 15.79], [2.784, 3.436, 17.936], [0.092, 3.196, 15.168], [7.696, 0.03, 18.392], [5.208, 8.342, 19.879], [10.025, 4.414, 15.466], [1.584, 3.646, 18.615], [8.99, 8.681, 14.274], [4.456, 7.869, 16.46], [2.57, 7.57, 20.069], [9.205, 5.165, 16.235]]}, "structure_after_r2SCAN": {"cell_angstrom": [10.5, 10.5, 30.0], "elements": "O O O Si O O Si O O Si Si Si O O Si Si O Si O Si O Si Si Si O O Si O Si O O O Si Si O O Si O O Si O O Si O O O O O O O O O O Si O Si Si O O Si O O O O O O O O Si O O O O O O O Hf Hf Hf Hf Hf Hf O Hf O Hf O O O O Hf O Hf O O O Hf O O Hf O O O O O O Hf Hf O O O O Hf Hf O O O O O O O O O O Hf O O O O O Hf Hf Hf Hf O Hf O Hf O O O O O Hf O O O B O B B O O B O O O B O O O O O B O B B O O B B B O B", "tags": "100100001000001110111101111100100010100001000010111100110001100001110101211222212111111212221122221122111111212121212111212221212211222212121221111111111111111111111111111111", "positions_angstrom": [[1.403, 10.253, 12.818], [1.394, 6.51, 7.594], [8.62, 4.161, 5.337], [0.451, 6.524, 11.158], [8.257, 10.079, 8.876], [5.277, 7.773, 5.808], [3.845, 8.242, 6.376], [9.301, 0.424, 6.775], [5.043, 8.368, 10.306], [4.896, 7.31, 9.087], [1.675, 0.043, 8.962], [8.517, 4.153, 8.465], [9.757, 8.275, 7.508], [2.667, 0.768, 7.925], [8.422, 9.975, 10.509], [7.04, 2.248, 11.204], [5.698, 2.328, 12.128], [6.628, 7.547, 6.662], [4.28, 5.956, 9.765], [2.696, 0.202, 11.982], [4.051, 2.234, 10.078], [7.386, 7.607, 12.37], [4.367, 3.67, 6.379], [4.627, 8.3, 11.886], [7.89, 8.562, 11.142], [8.261, 4.999, 9.773], [8.384, 4.954, 11.368], [0.549, 7.817, 12.144], [2.022, 5.938, 6.212], [6.277, 7.185, 8.229], [5.941, 8.165, 12.797], [3.202, 4.806, 6.245], [3.911, 0.792, 6.915], [8.727, 9.536, 7.426], [6.549, 2.58, 9.68], [3.847, 7.892, 7.98], [0.131, 9.377, 12.366], [3.892, 2.138, 5.957], [4.679, 3.568, 7.969], [0.535, 7.675, 8.315], [0.061, 2.708, 6.506], [9.875, 5.458, 11.758], [7.195, 4.681, 6.007], [7.486, 8.92, 6.595], [1.434, 8.998, 8.558], [0.747, 5.16, 5.495], [8.291, 7.66, 13.706], [3.81, 9.864, 6.134], [10.491, 7.074, 9.712], [7.678, 0.759, 11.194], [2.647, 8.901, 18.267], [3.135, 1.705, 12.409], [7.202, 4.192, 7.545], [10.064, 4.243, 6.156], [7.318, 6.042, 11.933], [3.447, 5.69, 11.155], [5.148, 2.332, 8.897], [7.341, 6.294, 5.946], [0.371, 0.977, 8.761], [4.18, 2.671, 11.635], [2.297, 0.09, 10.429], [2.702, 7.331, 5.622], [9.688, 4.899, 7.608], [8.979, 2.593, 8.581], [5.714, 4.137, 5.529], [1.844, 5.727, 10.967], [3.862, 4.254, 11.785], [8.051, 3.407, 11.758], [9.943, 1.676, 7.63], [3.768, 6.947, 12.129], [5.21, 1.019, 7.911], [3.89, 9.662, 12.292], [8.407, 1.184, 25.384], [1.91, 7.642, 16.38], [-0.266, 3.03, 16.593], [-0.343, 3.577, 23.368], [1.41, 4.994, 23.85], [-0.343, 2.331, 24.956], [6.663, 7.576, 24.959], [4.78, 4.753, 19.087], [4.909, 4.995, 23.849], [6.577, 2.42, 21.343], [2.026, 1.3, 17.325], [6.768, 6.121, 21.181], [3.303, 4.077, 17.645], [1.76, 9.515, 20.06], [3.909, 3.121, 20.075], [6.669, 8.825, 23.377], [9.982, 9.982, 10.994], [-0.341, 6.104, 23.569], [8.41, 10.24, 23.862], [-0.339, 8.826, 23.376], [-0.387, 1.405, 21.312], [6.358, 2.924, 15.709], [8.413, 8.872, 25.339], [1.409, 8.874, 25.332], [6.658, 2.329, 24.954], [1.407, 3.627, 25.324], [2.832, 0.804, 19.852], [3.594, 1.89, 18.356], [8.408, 3.625, 25.33], [3.158, 0.856, 23.565], [8.444, 5.212, 21.816], [1.391, 5.539, 17.336], [5.801, 6.736, 19.468], [-0.351, 5.022, 19.702], [3.002, 6.713, 21.358], [0.137, 1.508, 17.785], [3.16, 6.108, 23.561], [-1.294, 0.396, 16.97], [4.906, 3.625, 25.32], [1.445, 5.482, 21.805], [1.407, 10.242, 23.858], [4.779, 8.434, 18.904], [1.414, 6.431, 25.378], [4.966, 1.328, 21.881], [6.661, 0.852, 23.57], [6.38, 4.263, 20.371], [8.393, 7.482, 20.804], [1.18, 2.614, 21.48], [1.408, 1.186, 25.38], [4.837, 5.836, 21.821], [-0.344, 0.854, 23.571], [3.156, 3.582, 23.366], [4.908, 10.243, 23.858], [1.459, 10.543, 21.789], [4.91, 6.432, 25.377], [4.236, 7.7, 17.129], [6.664, 3.577, 23.368], [6.661, 6.105, 23.566], [8.657, 9.209, 19.885], [2.992, 1.894, 21.552], [3.157, 2.332, 24.95], [3.162, 7.578, 24.956], [8.409, 6.43, 25.382], [8.41, 4.992, 23.854], [8.388, 9.16, 15.553], [-0.34, 7.577, 24.96], [6.798, 1.273, 19.667], [4.911, 8.874, 25.33], [3.265, 5.943, 19.595], [3.16, 8.83, 23.374], [4.906, 1.185, 25.378], [-0.35, 6.237, 21.243], [8.587, 2.617, 14.975], [-0.585, 2.596, 19.435], [9.614, 9.601, 13.605], [0.996, 6.691, 16.732], [-0.333, 6.869, 16.482], [6.061, 3.495, 16.897], [2.028, 4.502, 17.894], [-1.057, 8.162, 18.34], [6.699, 9.427, 19.251], [-1.301, 7.254, 17.376], [-0.04, 10.523, 19.523], [8.783, 10.205, 21.586], [5.395, 2.889, 17.888], [7.4, 2.082, 15.384], [7.931, 6.652, 17.316], [6.402, 4.828, 17.243], [4.952, 10.669, 18.466], [8.428, 2.275, 21.771], [7.299, 0.74, 15.567], [8.35, 10.455, 16.024], [1.334, 3.624, 18.734], [-1.345, 3.456, 15.924], [6.163, 0.241, 19.119], [3.664, 8.546, 20.594], [8.548, 4.638, 16.24], [0.1, 3.808, 19.361], [8.767, 8.794, 14.304], [2.92, 8.062, 17.193], [1.001, 7.782, 20.744], [7.66, 5.397, 16.899]]}, "run_times": ["melt and quench of 2 cells with the learned potential PET-MAD, 64 runs (174 atoms): 2,327 to 4,877 s each on 4 vCPUs (AMD EPYC, Intel Xeon).", "r²SCAN relaxation, 128 runs (174 atoms): 106 to 581 s each on 16 vCPUs (AMD EPYC, Intel Xeon).", "HSE06 single point, 4 runs (174 atoms): 406 to 969 s each on 16 vCPUs (AMD EPYC, Intel Xeon)."]}